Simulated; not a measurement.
{"material": "amorphous SiO₂/largely crystalline HfO₂ with an oxide layer of 75% Lu and 25% Ho", "family": "dipole layers between amorphous silica and largely crystalline hafnia", "design": {"dopant": "Ho", "codopant": "Lu", "share": 75}, "added_cations_1e14_per_cm2": {"Ho": 1.81, "Lu": 5.44}, "method": "Learned potentials made this structure. NEP89 quenched the two films, and PET-MAD relaxed them, and then, with every mass set to 25 u, melted the middle of the stack at 5000 K, held it at 3200 K for 4.5 ps, cooled it to 1400 K in 9 ps and then to 100 K, and relaxed it. r²SCAN in our DFT code at 500 eV (PAW, Γ point, dipole correction) then relaxed it for up to 12 steps, towards 0.12 eV/Å. Atoms tagged 0 stayed where the potentials put them, and those tagged 2 moved as one body. The undoped stacks' and crystalline oxides' values were calculated beforehand in our DFT code, with the same PAW files. A threshold shift is the vacuum step of a blank, which is the same stack with a layer of HfO₂, less this stack's. The learned potential is poor for open 4f shells, so it melted Y in place of Ho, and only the DFT relaxation tells the two apart. There Ho is trivalent, with its 4f electrons held in the core, so their levels are left out of the gap.", "check_against_measurements": "This method missed its check: for six elements, differences between mean shifts were 0.32 V off, where 0.25 was allowed and predicting no change gives 0.44. That supports a large change's direction, and not its size. The other quantities are unchecked. No measured shift was compared for Ho. No measured shift was compared for Lu.", "limits": "There is no silicon channel, gate metal or fixed charge, and the layer was put at the interface by hand. The potentials have no explicit long-range electrostatics. PET-MAD's energies favour large dipoles more than r²SCAN's do, so it probably exaggerates differences between layers. The slab's free faces can set its gap. The melt's height is fixed by an assumed volume for each oxide, which the added thickness mostly repeats.", "note": "This is one small glass. Its step scatters from glass to glass by 0.6 to 1.2 V, depending on the layer, so only the mean of many is a prediction. A state's shares are as our DFT code divides it among the atoms, and another division would give other shares.", "caution": "Some of these results are doubtful; see the notes after them.", "zero_of_the_shifts": "The blank only adds HfO₂ to HfO₂, which should shift nothing, yet its vacuum step lies 0.26 ± 0.05 V from that of the stack with no layer, for an unknown cause. So the zero of these shifts is unsure by about that much, and those from the blank were mostly more negative than the measured ones. This layer's mean shift is negative from the blank and positive from the stack with no layer, so the calculation doesn't show which way it moves a threshold.", "threshold_shift_of_all_cells_V": {"mean": -0.136, "standard_error": 0.077, "cells": 128, "mean_from_the_stack_with_no_layer": 0.129}, "r2SCAN": {"vacuum_step_hafnia_less_silica_eV": -0.331, "slab_gap_eV": 3.365, "highest_filled_state_shares": {"Si": 0.0, "O": 0.96, "Hf": 0.04, "Lu": 0.0, "Ho": 0.0}, "lowest_empty_state_shares": {"Si": 0.02, "O": 0.51, "Hf": 0.29, "Lu": 0.09, "Ho": 0.1}, "threshold_shift_V": -1.213, "largest_force_left_eV_per_angstrom": 0.114, "dopants": {"Ho": {"effective_coordination_number": 4.59, "oxygen_bond_angstrom": 2.202, "share_of_its_oxygens_on_Si": 0.2, "share_of_its_oxygens_on_Hf": 0.8}, "Lu": {"effective_coordination_number": 5.07, "oxygen_bond_angstrom": 2.203, "share_of_its_oxygens_on_Si": 0.48, "share_of_its_oxygens_on_Hf": 0.66}}, "Si_O_Si_bridges": 41, "oxygens_on_one_Si": 14, "O_O_bonds": 0}, "structure_from_the_learned_potentials": {"cell_angstrom": [10.5, 10.5, 29.0], "elements": "Si O Si Si Si O O O O Si O O Si O O O O O Si O O Si O O Si Si O Si O Si O O O O Si O O Si O Si O O O Si Si O Si Si Si O Si O O O Si O O O O O O O O Si O O O O O Si O O Hf O Hf O O O O O O Hf O O O Hf Hf O Hf O O Hf Hf Hf O O Hf O Hf O O Hf Hf Hf O Hf O O O Hf O O Hf Hf Hf O O O O O O Hf O O Hf O O O O O O O O O O Hf O O Hf Hf O O O O O Lu O O Lu O Lu O Lu O O O O Ho Lu Ho O O O Lu", "tags": "00001001110001000001110011011001110110111000011011000011100110111100100022121212221221212222211121112112212222112212212112211122222111111211111111111111111111111111", "positions_angstrom": [[8.664, 9.329, 6.307], [10.185, 8.838, 6.247], [7.684, 6.596, 6.161], [7.259, 2.282, 8.586], [9.013, 7.755, 11.257], [2.057, 10.131, 6.228], [5.978, 1.662, 7.793], [0.234, 6.797, 13.791], [3.706, 8.333, 12.648], [2.906, 2.46, 9.087], [9.453, 3.037, 5.314], [3.985, 9.291, 7.704], [4.941, 5.082, 6.334], [10.356, 7.834, 10.358], [10.035, 4.465, 7.563], [1.264, 8.725, 8.292], [8.048, 9.364, 7.828], [1.68, 3.224, 8.36], [7.469, 8.053, 8.627], [3.244, 7.284, 15.183], [3.589, 7.463, 9.876], [0.92, 0.38, 14.382], [6.226, 5.941, 5.817], [8.746, 0.332, 5.697], [5.38, 4.435, 9.273], [3.478, 8.609, 11.087], [8.416, 2.32, 7.471], [7.365, 1.65, 11.529], [4.317, 3.202, 9.255], [5.539, 1.998, 6.247], [4.389, 0.881, 5.976], [9.387, 4.479, 14.021], [2.01, 9.22, 10.885], [7.501, 1.421, 9.937], [3.386, 0.126, 7.018], [10.458, 2.523, 11.112], [0.769, 4.751, 10.095], [2.026, 5.938, 6.181], [6.424, 0.678, 12.468], [4.349, 7.964, 14.104], [6.871, 3.792, 9.022], [6.88, 1.986, 5.324], [7.811, 8.13, 5.559], [4.512, 8.522, 9.005], [0.859, 4.606, 8.477], [8.826, 1.041, 12.081], [10.366, 0.96, 11.478], [1.22, 8.806, 6.671], [1.235, 3.526, 11.1], [5.454, 5.252, 10.656], [9.922, 4.499, 5.934], [8.8, 5.603, 5.538], [1.813, 5.718, 7.782], [5.887, 7.891, 8.486], [9.329, 6.055, 13.577], [2.413, 2.459, 10.647], [8.907, 8.781, 12.461], [4.932, 5.23, 7.937], [3.539, 5.602, 5.715], [10.493, 10.475, 10.182], [0.802, 0.528, 12.745], [0.9, 5.006, 5.418], [4.623, 9.533, 10.334], [0.794, 9.062, 9.834], [7.794, 7.938, 10.203], [8.769, 6.23, 11.982], [4.967, 3.49, 6.023], [1.839, 7.519, 5.928], [1.6, 1.77, 14.974], [8.409, 1.913, 5.9], [7.998, 6.759, 7.775], [3.024, 1.074, 8.261], [6.19, 5.154, 22.16], [7.302, 3.404, 21.87], [4.935, 10.418, 19.654], [10.023, 10.401, 21.672], [10.351, 10.205, 18.266], [7.633, 1.654, 23.684], [7.589, 9.453, 15.702], [4.824, 1.651, 23.636], [10.022, 3.396, 21.668], [3.526, 10.401, 23.259], [8.056, 6.663, 14.382], [2.054, 10.4, 21.867], [7.304, 10.406, 21.871], [1.148, 7.526, 15.443], [0.938, 1.651, 22.149], [1.022, 5.479, 15.987], [0.94, 8.651, 22.152], [2.382, 8.652, 23.682], [2.381, 1.654, 23.675], [8.778, 3.401, 23.257], [0.94, 5.15, 22.15], [6.266, 0.382, 16.286], [9.907, 8.005, 16.394], [0.273, 6.263, 18.739], [6.191, 8.655, 22.158], [6.361, 4.05, 16.768], [10.067, 8.172, 18.447], [7.404, 1.364, 17.547], [4.774, 10.404, 21.676], [2.365, 7.038, 19.383], [0.035, 4.737, 17.477], [8.777, 10.403, 23.259], [7.635, 5.152, 23.686], [7.911, 7.414, 16.269], [10.076, 1.652, 23.629], [4.824, 5.152, 23.635], [2.052, 6.901, 21.868], [6.188, 1.654, 22.159], [6.086, 6.868, 16.848], [3.299, 3.904, 15.298], [3.527, 6.9, 23.26], [3.524, 3.401, 23.259], [1.69, 0.03, 19.324], [10.021, 6.9, 21.668], [4.824, 8.651, 23.632], [6.0, 8.676, 20.025], [2.381, 5.151, 23.681], [3.367, 1.225, 19.801], [1.523, 3.324, 17.815], [8.78, 6.901, 23.26], [7.634, 8.657, 23.686], [6.106, 1.504, 20.019], [2.549, 3.152, 19.667], [9.604, 3.04, 16.52], [4.773, 6.901, 21.675], [10.076, 5.149, 23.625], [4.773, 3.401, 21.677], [2.053, 3.403, 21.864], [10.076, 8.646, 23.628], [2.205, 5.113, 19.996], [3.262, 9.143, 19.262], [1.733, 7.908, 17.466], [2.417, 0.485, 17.388], [3.069, 2.312, 16.612], [6.33, 5.24, 19.823], [7.302, 6.905, 21.876], [7.922, 3.834, 15.577], [6.045, 6.988, 18.966], [1.0, 1.832, 19.999], [5.244, 9.958, 17.674], [9.869, 0.354, 14.898], [7.304, 1.768, 14.878], [5.331, 6.692, 13.828], [1.198, 3.896, 14.458], [4.101, 6.752, 18.482], [6.249, 4.3, 14.237], [3.451, 9.138, 16.847], [4.655, 1.467, 15.637], [6.569, 5.386, 12.366], [6.909, 3.126, 12.002], [9.378, 0.966, 16.904], [4.85, 9.243, 14.965], [8.715, 5.428, 16.719], [4.073, 3.146, 18.19], [1.635, 9.504, 14.907], [6.183, 3.28, 18.841], [8.13, 10.227, 13.701], [5.497, 2.311, 13.719], [1.636, 4.124, 12.516], [0.941, 8.59, 19.983], [8.103, 7.75, 18.349], [4.913, 5.379, 15.674]]}, "structure_after_r2SCAN": {"cell_angstrom": [10.5, 10.5, 29.0], "elements": "Si O Si Si Si O O O O Si O O Si O O O O O Si O O Si O O Si Si O Si O Si O O O O Si O O Si O Si O O O Si Si O Si Si Si O Si O O O Si O O O O O O O O Si O O O O O Si O O Hf O Hf O O O O O O Hf O O O Hf Hf O Hf O O Hf Hf Hf O O Hf O Hf O O Hf Hf Hf O Hf O O O Hf O O Hf Hf Hf O O O O O O Hf O O Hf O O O O O O O O O O Hf O O Hf Hf O O O O O Lu O O Lu O Lu O Lu O O O O Ho Lu Ho O O O Lu", "tags": "00001001110001000001110011011001110110111000011011000011100110111100100022121212221221212222211121112112212222112212212112211122222111111211111111111111111111111111", "positions_angstrom": [[8.664, 9.329, 6.307], [10.185, 8.838, 6.247], [7.684, 6.596, 6.161], [7.259, 2.282, 8.586], [8.995, 7.561, 11.194], [2.057, 10.131, 6.228], [5.978, 1.662, 7.793], [0.083, 6.458, 13.642], [3.607, 8.068, 12.552], [2.894, 2.45, 9.088], [9.453, 3.037, 5.314], [3.985, 9.291, 7.704], [4.941, 5.082, 6.334], [10.319, 7.666, 10.259], [10.035, 4.465, 7.563], [1.264, 8.725, 8.292], [8.048, 9.364, 7.828], [1.68, 3.224, 8.36], [7.469, 8.053, 8.627], [3.043, 6.967, 15.058], [3.557, 7.411, 9.764], [0.74, 0.07, 14.248], [6.226, 5.941, 5.817], [8.746, 0.332, 5.697], [5.359, 4.419, 9.269], [3.388, 8.468, 11.031], [8.416, 2.32, 7.471], [7.284, 1.489, 11.451], [4.309, 3.176, 9.261], [5.539, 1.998, 6.247], [4.389, 0.881, 5.976], [9.164, 4.155, 13.826], [1.918, 9.081, 10.888], [7.51, 1.338, 9.864], [3.386, 0.126, 7.018], [10.38, 2.376, 10.979], [0.709, 4.69, 10.089], [2.026, 5.938, 6.181], [6.318, 0.462, 12.279], [4.172, 7.641, 14.015], [6.861, 3.78, 9.035], [6.88, 1.986, 5.324], [7.811, 8.13, 5.559], [4.512, 8.522, 9.005], [0.859, 4.606, 8.477], [8.736, 0.897, 12.028], [10.258, 0.826, 11.391], [1.22, 8.806, 6.671], [1.129, 3.417, 11.055], [5.391, 5.23, 10.641], [9.922, 4.499, 5.934], [8.8, 5.603, 5.538], [1.813, 5.718, 7.782], [5.887, 7.891, 8.486], [9.192, 5.728, 13.388], [2.369, 2.41, 10.628], [8.934, 8.548, 12.432], [4.932, 5.23, 7.937], [3.539, 5.602, 5.715], [10.385, 10.33, 10.111], [0.698, 0.365, 12.63], [0.9, 5.006, 5.418], [4.53, 9.475, 10.367], [0.726, 8.944, 9.815], [7.775, 7.927, 10.193], [8.708, 6.003, 11.788], [4.967, 3.49, 6.023], [1.839, 7.519, 5.928], [1.408, 1.431, 14.885], [8.409, 1.913, 5.9], [7.998, 6.759, 7.775], [3.024, 1.074, 8.261], [5.845, 4.76, 21.931], [6.957, 3.01, 21.64], [4.668, 10.049, 19.454], [9.678, 10.007, 21.443], [10.107, 9.81, 18.066], [7.288, 1.26, 23.454], [7.398, 9.135, 15.512], [4.479, 1.257, 23.406], [9.677, 3.002, 21.439], [3.181, 10.007, 23.029], [7.858, 6.339, 14.119], [1.709, 10.006, 21.637], [6.959, 10.012, 21.641], [0.933, 7.218, 15.285], [0.594, 1.257, 21.92], [0.81, 5.161, 15.851], [0.595, 8.257, 21.922], [2.037, 8.258, 23.452], [2.036, 1.26, 23.446], [8.433, 3.007, 23.027], [0.595, 4.756, 21.921], [6.031, 0.034, 16.094], [9.665, 7.656, 16.184], [0.041, 5.879, 18.58], [5.846, 8.261, 21.929], [6.165, 3.715, 16.651], [9.829, 7.787, 18.253], [7.174, 1.059, 17.346], [4.429, 10.01, 21.446], [2.134, 6.663, 19.209], [-0.182, 4.381, 17.303], [8.432, 10.009, 23.029], [7.29, 4.758, 23.457], [7.685, 7.075, 16.045], [9.731, 1.258, 23.399], [4.48, 4.758, 23.405], [1.707, 6.507, 21.639], [5.843, 1.26, 21.93], [5.872, 6.529, 16.637], [3.071, 3.546, 15.178], [3.182, 6.506, 23.031], [3.179, 3.007, 23.03], [1.43, -0.353, 19.128], [9.676, 6.506, 21.439], [4.479, 8.257, 23.402], [5.72, 8.288, 19.804], [2.036, 4.757, 23.451], [3.091, 0.845, 19.617], [1.317, 2.96, 17.601], [8.435, 6.507, 23.03], [7.289, 8.263, 23.456], [5.837, 1.114, 19.809], [2.304, 2.76, 19.478], [9.409, 2.698, 16.321], [4.428, 6.507, 21.446], [9.731, 4.755, 23.396], [4.428, 3.007, 21.447], [1.708, 3.009, 21.634], [9.731, 8.252, 23.398], [2.047, 4.736, 19.764], [3.014, 8.765, 19.084], [1.455, 7.547, 17.306], [2.231, 0.077, 17.202], [2.87, 1.921, 16.455], [6.023, 4.866, 19.615], [6.957, 6.511, 21.646], [7.7, 3.482, 15.437], [5.827, 6.62, 18.748], [0.712, 1.449, 19.76], [5.046, 9.63, 17.498], [9.686, 0.062, 14.74], [7.1, 1.446, 14.694], [5.139, 6.365, 13.76], [0.98, 3.549, 14.402], [3.856, 6.481, 18.199], [6.022, 3.975, 14.145], [3.276, 8.674, 16.767], [4.468, 1.151, 15.418], [6.465, 5.179, 12.385], [6.773, 2.938, 11.924], [9.15, 0.622, 16.754], [4.686, 8.911, 14.87], [8.511, 5.099, 16.49], [3.874, 2.743, 18.033], [1.424, 9.169, 14.706], [5.953, 2.899, 18.682], [7.964, 9.977, 13.559], [5.328, 2.016, 13.559], [1.456, 3.955, 12.502], [0.684, 8.205, 19.782], [7.857, 7.355, 18.131], [4.669, 5.006, 15.572]]}, "notes_on_the_results": {"known_limit": "Where our DFT code holds a lanthanide's 4f shell in the core, it uses pslibrary's PAW files with an added f projector. That projector was set by agreement with VASP, so a repeat in VASP isn't wholly independent. "}, "run_times": ["melt and quench of 2 cells with the learned potential PET-MAD, 64 runs (164 atoms): 2,231 to 6,120 s each on 4 vCPUs (AMD EPYC, Intel Xeon).", "r²SCAN relaxation in our DFT code, 128 runs (164 atoms): 119 to 1,340 s each on 16 vCPUs (AMD EPYC, Intel Xeon).", "HSE06 single point in our DFT code, 4 runs (164 atoms): 562 to 1,025 s each on 16 vCPUs (AMD EPYC, Intel Xeon)."]}